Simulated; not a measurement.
{"formula": "C14H12ClNO3", "space_group": "P-1", "property": "spin–orbit splittings at the band edges", "method": {"name": "r²SCAN with spin–orbit coupling", "program": "dft", "known_error": "In our tests on 11 semiconductors with no atom heavier than tellurium, r²SCAN's split-off energies were typically 5% under the measured ones (in Carrier and Wei, arXiv:cond-mat/0403409), while its gaps are usually too narrow, and its spin splittings have had only one test against measurement (Sakano et al., arXiv:1205.3005)."}, "notes": ["The bands, and so the gap, were made self-consistent with spin–orbit coupling, with no atom moved.", "The crystal has an inversion, which with time reversal keeps every level twofold, so no band's spins are split.", "Coordinates of k are in the reciprocal axes of the conventional cell.", "The remaining notes are on the crystal's structure and ground state.", "In a crystal of molecules, the gap in r²SCAN+rVV10 was typically 35 to 45% narrower than by G₀W₀ in our tests."], "values": {"r²SCAN_gap_without_the_coupling_eV": 2.95, "r²SCAN_gap_with_the_coupling_eV": 2.95, "valence_top_at": "Γ", "conduction_bottom_at": "zone-boundary point k = (0.5, 0, −0.5)", "valence_spin_splitting_meV": 0, "valence_spin_splitting_coefficient_α_eV_Å": 0, "conduction_spin_splitting_meV": 0, "conduction_spin_splitting_coefficient_α_eV_Å": 0}, "structure": {"cell": {"a": 7.226, "b": 8.115, "c": 10.443, "alpha": 100.45, "beta": 101.62, "gamma": 90.43}, "sites": [["C", "2i", 0.0162, 0.0606, 0.181], ["C", "2i", 0.1053, 0.1878, 0.1306], ["C", "2i", 0.1015, 0.5639, 0.3441], ["C", "2i", 0.1277, 0.7361, 0.391], ["C", "2i", 0.1302, 0.9642, 0.2648], ["C", "2i", 0.1782, 0.4525, 0.4242], ["C", "2i", 0.1884, 0.9668, 0.8529], ["C", "2i", 0.2051, 0.7364, 0.9728], ["C", "2i", 0.2293, 0.7971, 0.5196], ["C", "2i", 0.2813, 0.515, 0.551], ["C", "2i", 0.2935, 0.8557, 0.9298], ["C", "2i", 0.2997, 0.6141, 0.0501], ["C", "2i", 0.3086, 0.6862, 0.5999], ["C", "2i", 0.339, 0.9895, 0.306], ["H", "2i", 0.0207, 0.5177, 0.2445], ["H", "2i", 0.1021, 0.1668, 0.7342], ["H", "2i", 0.1553, 0.3187, 0.3893], ["H", "2i", 0.2466, 0.9311, 0.5577], ["H", "2i", 0.2553, 0.6248, 0.1452], ["H", "2i", 0.2603, 0.4854, 0.998], ["H", "2i", 0.3899, 0.7313, 0.6994], ["H", "2i", 0.3771, 0.1142, 0.3664], ["H", "2i", 0.3994, 0.8957, 0.3623], ["H", "2i", 0.4026, 0.985, 0.2193], ["H", "2i", 0.4464, 0.8663, 0.9514], ["H", "2i", 0.4522, 0.6355, 0.0687], ["O", "2i", 0.014, 0.7164, 0.9476], ["O", "2i", 0.2722, 0.2265, 0.1477], ["O", "2i", 0.2739, 0.0797, 0.8159], ["N", "2i", 0.0438, 0.8445, 0.306], ["Cl", "2i", 0.3714, 0.3751, 0.6527]], "relaxed_in": "r²SCAN+rVV10", "starting_structure": "a measured one from the Crystallography Open Database"}, "ground_state": {"method": "r²SCAN+rVV10", "program": "dft", "energy_above_hull_meV_per_atom": 246, "magnetic_order": "none"}, "notes_on_the_results": {"notes": ["Without the coupling, neither edge is a threefold level that lies clear of the other bands, so no split-off energy is given."]}, "run_times": {"this_property": ["r²SCAN single point, 2 runs (62 atoms): 20 s (18 k-points) and 47 s (72 k-points) on 16 vCPUs (Intel Xeon).", "r²SCAN single point with band energies, 2 runs (62 atoms, 18 k-points): 22 s (bands at 81 k-points) and 22 s (bands at 38 k-points) on 16 vCPUs (Intel Xeon).", "r²SCAN+SOC single point with band energies (62 atoms, 18 k-points, with a search for the band edges over many further k-points): 23 s on 16 vCPUs (Intel Xeon).", "Together these used 36 vCPU-minutes."]}}